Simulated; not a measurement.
{"material": "amorphous Si₈₆Ta₁₄ oxide", "family": "silicate, aluminate and oxynitride glasses", "design": {"Al": 0, "Mg": 0, "Sr": 0, "La": 0, "Y": 0, "Sc": 0, "Ta": 14, "Ti": 0, "nitrogen": 0}, "nominal_atomic_percent": {"Si": 28.01, "Ta": 4.56, "O": 67.43}, "method": "A learned potential (a NEP fitted to r²SCAN) cooled 16 melts of about 399 atoms from 4046 K at 7 K/ps in LAMMPS. Anions were kept from pairing in the melts, and any percentage of N in the name is of the anions. The densities and neighbours are the potential's, at 300 K, over the 16 that stayed amorphous. The mean coordination counts the anions around a cation, which lie within 2.1 Å of Si and 2.6 Å of Ta. The neighbours are counted in the same way. The rest are means over small cells, which the potential quenched faster. r²SCAN in the DFT code relaxed the atoms without spin, in a cell whose volume the potential had set, and HSE06 was run on the result. A gap lies between a cell's highest filled and lowest empty levels at Γ, so tail and defect states count. The formation energy is from the elements' crystals and O₂ and N₂ molecules, with no correction. The quench is many orders of magnitude faster than any real melt's, and the glass has no hydrogen or pores, so a deposited film may be denser or lighter. This composition may crystallise or unmix when it is really melted.", "check_against_measurements": {"summary": "This method's density was compared with 56 measurements on bulk silicate, aluminate and oxynitride glasses, of which 23 were new after the potential's last refit. It was 4% low on average and 11% low at worst, in the only glass with Ta, and a change between two glasses was off by 3.7% (root mean square). Only one glass had Ti, and every one with nitrogen also had Mg, Sr, Sc, Y or La. The number density is the same quantity over the known mean mass, so it has the same errors. No deposited film was compared, and nor was any gap, formation energy or coordination number.", "properties": {"density": {"bar": "met", "least_change_taken_as_resolved": "8%"}, "number density": {"bar": "met", "least_change_taken_as_resolved": "8%"}}}, "density_g_per_cm3": {"mean": 2.878, "standard_error": 0.016}, "atoms_per_nm3": {"mean": 64.494, "standard_error": 0.315}, "mean_coordination": {"mean": 4.148, "standard_error": 0.005}, "formation_energy_ev_per_atom": {"mean": -2.92, "standard_error": 0.007}, "r2scan_gap_ev": {"mean": 4.594, "standard_error": 0.129}, "hse06_gap_ev": {"mean": 5.754, "standard_error": 0.128}, "each_glass_density_g_per_cm3": [2.895, 2.944, 3.031, 2.901, 2.934, 2.846, 2.918, 2.77, 2.825, 2.887, 2.924, 2.816, 2.823, 2.874, 2.871, 2.795], "neighbours": {"Si": {"O": {"number": 4.002, "distance_angstrom": 1.624}}, "Ta": {"O": {"number": 5.055, "distance_angstrom": 1.943}}}, "small_cells": {"asked": 6, "relaxed": 6, "with_hse06": 6, "whose_relaxation_ended_early": 0, "with_crystalline_order": 0}, "run_times": ["a learned potential's quench at 7 K/ps in LAMMPS, 4 melts to a run, 4 runs (399 atoms): 4,587 to 4,644 s each on 4 vCPUs (Intel Xeon).", "a learned potential's quench of 6 small cells in LAMMPS (80 atoms): 225 s on 4 vCPUs (AMD EPYC).", "r²SCAN relaxation, 6 runs (79 to 83 atoms): 28 to 91 s each on 16 vCPUs (AMD EPYC, Intel Xeon).", "r²SCAN single point, 6 runs (79 to 83 atoms): 7 to 15 s each on 16 vCPUs (AMD EPYC, Intel Xeon).", "HSE06 single point, 6 runs (79 to 83 atoms): 14 to 25 s each on 16 vCPUs (AMD EPYC, Intel Xeon)."]}